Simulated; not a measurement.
{"series": "on α-cristobalite SiO₂(101) with 4.9 single silanols per nm²: first ZrL₄ binds at O–H and loses L as HL; and in this step N₂H₄ replaces the grafted group's L with NHNH₂, releasing HL", "what_changes": "the ligand L", "about": "These values are gathered from the members' own records, and the series may have further members that aren't given here. A pair of members is compared in the methods that have both. The methods disagree on it if two put it in opposite orders, each by more than any stated margin, and it's otherwise too close to tell if one is within that margin. Signs are counted likewise. A percentage is null where the mean size is within the margin. Agreement between methods doesn't show that they're right.", "quantities": [{"quantity": "the barrier from the lowest earlier minimum on the surface to the saddle, in eV", "methods_and_checks": [{"for": ["Cl"], "about": "Plane-wave PAW DFT on slabs in VASP 6.6.1, with no zero-point terms. A learned potential proposed the structures, r²SCAN+rVV10 converged them, and any other method is a single point on those. This sort of step missed our check against measurements. Against 4 measured apparent activation energies, of silanes with silica's OH and of water with Al–CH₃, with zero-point terms added, r²SCAN+rVV10 was off by 0.27 eV on average (31% of their mean size), and too low in 2. On the same structures the error was 0.26 eV (30%) in HSE06-D3(BJ), 0.28 eV (33%) in rev-vdW-DF2, 0.48 eV (56%) in RPBE. Of 5 differences over 0.3 eV between those cases, r²SCAN+rVV10 had the right sign in 3, and was off by 0.45 eV (55%) on average. One reference was measured in supercritical CO₂, and one is our slope through two measured rates. No barrier of a metal precursor, or on a nitride, was checked. As a rough test of energies, one molecule's ligand exchanges in r²SCAN+rVV10 released this share of a whole cycle's measured heat, which includes the film's condensation: 72% for Al₂O₃. These checks, and any counts of repeated searches, are from calculations in our DFT code, another code. On our DFT code's structures for 81 cases, VASP's barriers and energies differed from that code's by a mean 0.016 eV in r²SCAN+rVV10 (1.4% of their mean size), by 0.009 eV or less in HSE06-D3(BJ) and RPBE (under 1%), and by 0.031 eV in rev-vdW-DF2 (3%). In the 38 quickest of 64 cases that were repeated whole, r²SCAN+rVV10's values differed by a median 0.013 eV (1%). But three of those searches ended with another path or site, and had values up to fourfold, or 1.5 eV, apart. RPBE has no dispersion term, so can put a state that dispersion binds, as it does a large adsorbed molecule, far too high. The methods' agreement is therefore also counted without it."}, {"for": ["NEtMe", "NMe₂"], "about": "Plane-wave PAW DFT on slabs in VASP 6.6.1, with no zero-point terms. A learned potential proposed the structures, r²SCAN+rVV10 converged them, and any other method is a single point on those. This sort of step missed our check against measurements. Against 4 measured apparent activation energies, of silanes with silica's OH and of water with Al–CH₃, with zero-point terms added, r²SCAN+rVV10 was off by 0.27 eV on average (31% of their mean size), and too low in 2. On the same structures the error was 0.26 eV (30%) in HSE06-D3(BJ), 0.28 eV (33%) in rev-vdW-DF2, 0.48 eV (56%) in RPBE. Of 5 differences over 0.3 eV between those cases, r²SCAN+rVV10 had the right sign in 3, and was off by 0.45 eV (55%) on average. One reference was measured in supercritical CO₂, and one is our slope through two measured rates. No barrier of a metal precursor, or on a nitride, was checked. As a rough test of energies, one molecule's ligand exchanges in r²SCAN+rVV10 released this share of a whole cycle's measured heat, which includes the film's condensation: 72% for Al₂O₃. These checks, and any counts of repeated searches, are from calculations in our DFT code, another code. On our DFT code's structures for 81 cases, VASP's barriers and energies differed from that code's by a mean 0.016 eV in r²SCAN+rVV10 (1.4% of their mean size), by 0.009 eV or less in HSE06-D3(BJ) and RPBE (under 1%), and by 0.031 eV in rev-vdW-DF2 (3%). In the 38 quickest of 64 cases that were repeated whole, r²SCAN+rVV10's values differed by a median 0.013 eV (1%). But three of those searches ended with another path or site, and had values up to fourfold, or 1.5 eV, apart. RPBE has no dispersion term, so can put a state that dispersion binds, as it does a large adsorbed molecule, far too high. The methods' agreement is therefore also counted without it. A value “on a cluster” is a hybrid's on the slab, corrected to the named method on a cluster that is cut from it, and so isn't independent of that hybrid's."}], "members": [{"member": "Cl", "note": "Its own record lists a doubt. Its saddle is very loose, or another motion's.", "r²SCAN+rVV10": 1.51, "HSE06-D3(BJ)": 1.54, "rev-vdW-DF2": 1.48, "RPBE": 1.54}, {"member": "NEtMe", "note": "Its own record lists a doubt.", "r²SCAN+rVV10": 0.7, "HSE06-D3(BJ)": 0.81, "rev-vdW-DF2": 0.77, "RPBE": 0.96, "ωB97M-V on a cluster": 0.84}, {"member": "NMe₂", "note": "Its own record lists a doubt. It counts from a metastable form of the surface, which other members may not.", "r²SCAN+rVV10": 0.69, "HSE06-D3(BJ)": 0.73, "rev-vdW-DF2": 0.67, "RPBE": 0.67, "ωB97M-V on a cluster": 0.9}], "agreement": {"margin": 0.03, "all methods but RPBE and ωB97M-V on a cluster": {"on_each_member's_sign": {"agree": 3, "disagree": 0}, "on_each_pair's_order": {"agree": 2, "disagree": 0, "too_close_to_tell": 1}}, "all methods": {"on_each_member's_sign": {"agree": 3, "disagree": 0}, "on_each_pair's_order": {"agree": 2, "disagree": 1}}, "HSE06-D3(BJ) against r²SCAN+rVV10": {"on_each_member's_sign": {"agree": 3, "disagree": 0}, "on_each_pair's_order": {"agree": 2, "disagree": 0, "too_close_to_tell": 1}, "mean_difference": 0.06, "mean_absolute_difference_as_percent_of_the_mean_size": 6.2, "mean_absolute_difference_in_changes_between_members_as_percent_of_their_mean_size": 9.8}, "rev-vdW-DF2 against r²SCAN+rVV10": {"on_each_member's_sign": {"agree": 3, "disagree": 0}, "on_each_pair's_order": {"agree": 2, "disagree": 0, "too_close_to_tell": 1}, "mean_difference": 0.00667, "mean_absolute_difference_as_percent_of_the_mean_size": 4.1, "mean_absolute_difference_in_changes_between_members_as_percent_of_their_mean_size": 12.2}, "RPBE against r²SCAN+rVV10": {"on_each_member's_sign": {"agree": 3, "disagree": 0}, "on_each_pair's_order": {"agree": 2, "disagree": 0, "too_close_to_tell": 1}, "mean_difference": 0.09, "mean_absolute_difference_as_percent_of_the_mean_size": 10.7, "mean_absolute_difference_in_changes_between_members_as_percent_of_their_mean_size": 34.1}, "ωB97M-V on a cluster against r²SCAN+rVV10": {"on_each_member's_sign": {"agree": 2, "disagree": 0}, "on_each_pair's_order": {"agree": 0, "disagree": 0, "too_close_to_tell": 1}, "mean_difference": 0.175, "mean_absolute_difference_as_percent_of_the_mean_size": 25.2, "mean_absolute_difference_in_changes_between_members_as_percent_of_their_mean_size": null}}}, {"quantity": "the largest rise on the whole way from the reactants to the products, any desorption included, in eV", "methods_and_checks": [{"for": ["Cl"], "about": "Plane-wave PAW DFT on slabs in VASP 6.6.1, with no zero-point terms. A learned potential proposed the structures, r²SCAN+rVV10 converged them, and any other method is a single point on those. This sort of step missed our check against measurements. Against 4 measured apparent activation energies, of silanes with silica's OH and of water with Al–CH₃, with zero-point terms added, r²SCAN+rVV10 was off by 0.27 eV on average (31% of their mean size), and too low in 2. On the same structures the error was 0.26 eV (30%) in HSE06-D3(BJ), 0.28 eV (33%) in rev-vdW-DF2, 0.48 eV (56%) in RPBE. Of 5 differences over 0.3 eV between those cases, r²SCAN+rVV10 had the right sign in 3, and was off by 0.45 eV (55%) on average. One reference was measured in supercritical CO₂, and one is our slope through two measured rates. No barrier of a metal precursor, or on a nitride, was checked. As a rough test of energies, one molecule's ligand exchanges in r²SCAN+rVV10 released this share of a whole cycle's measured heat, which includes the film's condensation: 72% for Al₂O₃. These checks, and any counts of repeated searches, are from calculations in our DFT code, another code. On our DFT code's structures for 81 cases, VASP's barriers and energies differed from that code's by a mean 0.016 eV in r²SCAN+rVV10 (1.4% of their mean size), by 0.009 eV or less in HSE06-D3(BJ) and RPBE (under 1%), and by 0.031 eV in rev-vdW-DF2 (3%). In the 38 quickest of 64 cases that were repeated whole, r²SCAN+rVV10's values differed by a median 0.013 eV (1%). But three of those searches ended with another path or site, and had values up to fourfold, or 1.5 eV, apart. RPBE has no dispersion term, so can put a state that dispersion binds, as it does a large adsorbed molecule, far too high. The methods' agreement is therefore also counted without it."}, {"for": ["NEtMe", "NMe₂"], "about": "Plane-wave PAW DFT on slabs in VASP 6.6.1, with no zero-point terms. A learned potential proposed the structures, r²SCAN+rVV10 converged them, and any other method is a single point on those. This sort of step missed our check against measurements. Against 4 measured apparent activation energies, of silanes with silica's OH and of water with Al–CH₃, with zero-point terms added, r²SCAN+rVV10 was off by 0.27 eV on average (31% of their mean size), and too low in 2. On the same structures the error was 0.26 eV (30%) in HSE06-D3(BJ), 0.28 eV (33%) in rev-vdW-DF2, 0.48 eV (56%) in RPBE. Of 5 differences over 0.3 eV between those cases, r²SCAN+rVV10 had the right sign in 3, and was off by 0.45 eV (55%) on average. One reference was measured in supercritical CO₂, and one is our slope through two measured rates. No barrier of a metal precursor, or on a nitride, was checked. As a rough test of energies, one molecule's ligand exchanges in r²SCAN+rVV10 released this share of a whole cycle's measured heat, which includes the film's condensation: 72% for Al₂O₃. These checks, and any counts of repeated searches, are from calculations in our DFT code, another code. On our DFT code's structures for 81 cases, VASP's barriers and energies differed from that code's by a mean 0.016 eV in r²SCAN+rVV10 (1.4% of their mean size), by 0.009 eV or less in HSE06-D3(BJ) and RPBE (under 1%), and by 0.031 eV in rev-vdW-DF2 (3%). In the 38 quickest of 64 cases that were repeated whole, r²SCAN+rVV10's values differed by a median 0.013 eV (1%). But three of those searches ended with another path or site, and had values up to fourfold, or 1.5 eV, apart. RPBE has no dispersion term, so can put a state that dispersion binds, as it does a large adsorbed molecule, far too high. The methods' agreement is therefore also counted without it. A value “on a cluster” is a hybrid's on the slab, corrected to the named method on a cluster that is cut from it, and so isn't independent of that hybrid's."}], "members": [{"member": "Cl", "note": "Its own record lists a doubt.", "r²SCAN+rVV10": 2.1, "HSE06-D3(BJ)": 2.01, "rev-vdW-DF2": 1.98, "RPBE": 1.54}, {"member": "NEtMe", "note": "Its own record lists a doubt.", "r²SCAN+rVV10": 0.7, "HSE06-D3(BJ)": 0.81, "rev-vdW-DF2": 0.77, "RPBE": 0.96, "ωB97M-V on a cluster": 0.84}, {"member": "NMe₂", "note": "Its own record lists a doubt. It counts from a metastable form of the surface, which other members may not.", "r²SCAN+rVV10": 0.69, "HSE06-D3(BJ)": 0.73, "rev-vdW-DF2": 0.67, "RPBE": 0.67, "ωB97M-V on a cluster": 0.9}], "agreement": {"margin": 0.03, "all methods but RPBE and ωB97M-V on a cluster": {"on_each_member's_sign": {"agree": 3, "disagree": 0}, "on_each_pair's_order": {"agree": 2, "disagree": 0, "too_close_to_tell": 1}}, "all methods": {"on_each_member's_sign": {"agree": 3, "disagree": 0}, "on_each_pair's_order": {"agree": 2, "disagree": 1}}, "HSE06-D3(BJ) against r²SCAN+rVV10": {"on_each_member's_sign": {"agree": 3, "disagree": 0}, "on_each_pair's_order": {"agree": 2, "disagree": 0, "too_close_to_tell": 1}, "mean_difference": 0.02, "mean_absolute_difference_as_percent_of_the_mean_size": 6.9, "mean_absolute_difference_in_changes_between_members_as_percent_of_their_mean_size": 14.2}, "rev-vdW-DF2 against r²SCAN+rVV10": {"on_each_member's_sign": {"agree": 3, "disagree": 0}, "on_each_pair's_order": {"agree": 2, "disagree": 0, "too_close_to_tell": 1}, "mean_difference": -0.0233, "mean_absolute_difference_as_percent_of_the_mean_size": 6.0, "mean_absolute_difference_in_changes_between_members_as_percent_of_their_mean_size": 13.5}, "RPBE against r²SCAN+rVV10": {"on_each_member's_sign": {"agree": 3, "disagree": 0}, "on_each_pair's_order": {"agree": 2, "disagree": 0, "too_close_to_tell": 1}, "mean_difference": -0.107, "mean_absolute_difference_as_percent_of_the_mean_size": 24.1, "mean_absolute_difference_in_changes_between_members_as_percent_of_their_mean_size": 58.2}, "ωB97M-V on a cluster against r²SCAN+rVV10": {"on_each_member's_sign": {"agree": 2, "disagree": 0}, "on_each_pair's_order": {"agree": 0, "disagree": 0, "too_close_to_tell": 1}, "mean_difference": 0.175, "mean_absolute_difference_as_percent_of_the_mean_size": 25.2, "mean_absolute_difference_in_changes_between_members_as_percent_of_their_mean_size": null}}}, {"quantity": "the saddle's energy from the gas, in eV", "methods_and_checks": [{"for": ["Cl"], "about": "Plane-wave PAW DFT on slabs in VASP 6.6.1, with no zero-point terms. A learned potential proposed the structures, r²SCAN+rVV10 converged them, and any other method is a single point on those. This sort of step missed our check against measurements. Against 4 measured apparent activation energies, of silanes with silica's OH and of water with Al–CH₃, with zero-point terms added, r²SCAN+rVV10 was off by 0.27 eV on average (31% of their mean size), and too low in 2. On the same structures the error was 0.26 eV (30%) in HSE06-D3(BJ), 0.28 eV (33%) in rev-vdW-DF2, 0.48 eV (56%) in RPBE. Of 5 differences over 0.3 eV between those cases, r²SCAN+rVV10 had the right sign in 3, and was off by 0.45 eV (55%) on average. One reference was measured in supercritical CO₂, and one is our slope through two measured rates. No barrier of a metal precursor, or on a nitride, was checked. As a rough test of energies, one molecule's ligand exchanges in r²SCAN+rVV10 released this share of a whole cycle's measured heat, which includes the film's condensation: 72% for Al₂O₃. These checks, and any counts of repeated searches, are from calculations in our DFT code, another code. On our DFT code's structures for 81 cases, VASP's barriers and energies differed from that code's by a mean 0.016 eV in r²SCAN+rVV10 (1.4% of their mean size), by 0.009 eV or less in HSE06-D3(BJ) and RPBE (under 1%), and by 0.031 eV in rev-vdW-DF2 (3%). In the 38 quickest of 64 cases that were repeated whole, r²SCAN+rVV10's values differed by a median 0.013 eV (1%). But three of those searches ended with another path or site, and had values up to fourfold, or 1.5 eV, apart. RPBE has no dispersion term, so can put a state that dispersion binds, as it does a large adsorbed molecule, far too high. The methods' agreement is therefore also counted without it."}, {"for": ["NEtMe", "NMe₂"], "about": "Plane-wave PAW DFT on slabs in VASP 6.6.1, with no zero-point terms. A learned potential proposed the structures, r²SCAN+rVV10 converged them, and any other method is a single point on those. This sort of step missed our check against measurements. Against 4 measured apparent activation energies, of silanes with silica's OH and of water with Al–CH₃, with zero-point terms added, r²SCAN+rVV10 was off by 0.27 eV on average (31% of their mean size), and too low in 2. On the same structures the error was 0.26 eV (30%) in HSE06-D3(BJ), 0.28 eV (33%) in rev-vdW-DF2, 0.48 eV (56%) in RPBE. Of 5 differences over 0.3 eV between those cases, r²SCAN+rVV10 had the right sign in 3, and was off by 0.45 eV (55%) on average. One reference was measured in supercritical CO₂, and one is our slope through two measured rates. No barrier of a metal precursor, or on a nitride, was checked. As a rough test of energies, one molecule's ligand exchanges in r²SCAN+rVV10 released this share of a whole cycle's measured heat, which includes the film's condensation: 72% for Al₂O₃. These checks, and any counts of repeated searches, are from calculations in our DFT code, another code. On our DFT code's structures for 81 cases, VASP's barriers and energies differed from that code's by a mean 0.016 eV in r²SCAN+rVV10 (1.4% of their mean size), by 0.009 eV or less in HSE06-D3(BJ) and RPBE (under 1%), and by 0.031 eV in rev-vdW-DF2 (3%). In the 38 quickest of 64 cases that were repeated whole, r²SCAN+rVV10's values differed by a median 0.013 eV (1%). But three of those searches ended with another path or site, and had values up to fourfold, or 1.5 eV, apart. RPBE has no dispersion term, so can put a state that dispersion binds, as it does a large adsorbed molecule, far too high. The methods' agreement is therefore also counted without it. A value “on a cluster” is a hybrid's on the slab, corrected to the named method on a cluster that is cut from it, and so isn't independent of that hybrid's."}], "members": [{"member": "Cl", "note": "Its own record lists a doubt. Its saddle is very loose, or another motion's.", "r²SCAN+rVV10": 0.06, "HSE06-D3(BJ)": 0.18, "rev-vdW-DF2": 0.13, "RPBE": 0.85}, {"member": "NEtMe", "note": "Its own record lists a doubt.", "r²SCAN+rVV10": -0.24, "HSE06-D3(BJ)": -0.07, "rev-vdW-DF2": -0.15, "RPBE": 0.66, "ωB97M-V on a cluster": 0.01}, {"member": "NMe₂", "note": "Its own record lists a doubt. It counts from a metastable form of the surface, which other members may not.", "r²SCAN+rVV10": -0.29, "HSE06-D3(BJ)": -0.1, "rev-vdW-DF2": -0.19, "RPBE": 0.67, "ωB97M-V on a cluster": -0.01}], "agreement": {"margin": 0.03, "all methods but RPBE and ωB97M-V on a cluster": {"on_each_member's_sign": {"agree": 3, "disagree": 0}, "on_each_pair's_order": {"agree": 2, "disagree": 0, "too_close_to_tell": 1}}, "all methods": {"on_each_member's_sign": {"agree": 1, "disagree": 2}, "on_each_pair's_order": {"agree": 2, "disagree": 0, "too_close_to_tell": 1}}, "HSE06-D3(BJ) against r²SCAN+rVV10": {"on_each_member's_sign": {"agree": 3, "disagree": 0}, "on_each_pair's_order": {"agree": 2, "disagree": 0, "too_close_to_tell": 1}, "mean_difference": 0.16, "mean_absolute_difference_as_percent_of_the_mean_size": 81.4, "mean_absolute_difference_in_changes_between_members_as_percent_of_their_mean_size": 20.0}, "rev-vdW-DF2 against r²SCAN+rVV10": {"on_each_member's_sign": {"agree": 3, "disagree": 0}, "on_each_pair's_order": {"agree": 3, "disagree": 0}, "mean_difference": 0.0867, "mean_absolute_difference_as_percent_of_the_mean_size": 44.1, "mean_absolute_difference_in_changes_between_members_as_percent_of_their_mean_size": 8.6}, "RPBE against r²SCAN+rVV10": {"on_each_member's_sign": {"agree": 1, "disagree": 2}, "on_each_pair's_order": {"agree": 2, "disagree": 0, "too_close_to_tell": 1}, "mean_difference": 0.883, "mean_absolute_difference_as_percent_of_the_mean_size": 449.2, "mean_absolute_difference_in_changes_between_members_as_percent_of_their_mean_size": 48.6}, "ωB97M-V on a cluster against r²SCAN+rVV10": {"on_each_member's_sign": {"agree": 0, "disagree": 0, "too_close_to_tell": 2}, "on_each_pair's_order": {"agree": 0, "disagree": 0, "too_close_to_tell": 1}, "mean_difference": 0.265, "mean_absolute_difference_as_percent_of_the_mean_size": 100.0, "mean_absolute_difference_in_changes_between_members_as_percent_of_their_mean_size": 60.0}}}, {"quantity": "the adsorption energy, in eV", "methods_and_checks": [{"for": ["Cl"], "about": "Plane-wave PAW DFT on slabs in VASP 6.6.1, with no zero-point terms. A learned potential proposed the structures, r²SCAN+rVV10 converged them, and any other method is a single point on those. This sort of step missed our check against measurements. Against 4 measured apparent activation energies, of silanes with silica's OH and of water with Al–CH₃, with zero-point terms added, r²SCAN+rVV10 was off by 0.27 eV on average (31% of their mean size), and too low in 2. On the same structures the error was 0.26 eV (30%) in HSE06-D3(BJ), 0.28 eV (33%) in rev-vdW-DF2, 0.48 eV (56%) in RPBE. Of 5 differences over 0.3 eV between those cases, r²SCAN+rVV10 had the right sign in 3, and was off by 0.45 eV (55%) on average. One reference was measured in supercritical CO₂, and one is our slope through two measured rates. No barrier of a metal precursor, or on a nitride, was checked. As a rough test of energies, one molecule's ligand exchanges in r²SCAN+rVV10 released this share of a whole cycle's measured heat, which includes the film's condensation: 72% for Al₂O₃. These checks, and any counts of repeated searches, are from calculations in our DFT code, another code. On our DFT code's structures for 81 cases, VASP's barriers and energies differed from that code's by a mean 0.016 eV in r²SCAN+rVV10 (1.4% of their mean size), by 0.009 eV or less in HSE06-D3(BJ) and RPBE (under 1%), and by 0.031 eV in rev-vdW-DF2 (3%). In the 38 quickest of 64 cases that were repeated whole, r²SCAN+rVV10's values differed by a median 0.013 eV (1%). But three of those searches ended with another path or site, and had values up to fourfold, or 1.5 eV, apart. RPBE has no dispersion term, so can put a state that dispersion binds, as it does a large adsorbed molecule, far too high. The methods' agreement is therefore also counted without it."}, {"for": ["NEtMe", "NMe₂"], "about": "Plane-wave PAW DFT on slabs in VASP 6.6.1, with no zero-point terms. A learned potential proposed the structures, r²SCAN+rVV10 converged them, and any other method is a single point on those. This sort of step missed our check against measurements. Against 4 measured apparent activation energies, of silanes with silica's OH and of water with Al–CH₃, with zero-point terms added, r²SCAN+rVV10 was off by 0.27 eV on average (31% of their mean size), and too low in 2. On the same structures the error was 0.26 eV (30%) in HSE06-D3(BJ), 0.28 eV (33%) in rev-vdW-DF2, 0.48 eV (56%) in RPBE. Of 5 differences over 0.3 eV between those cases, r²SCAN+rVV10 had the right sign in 3, and was off by 0.45 eV (55%) on average. One reference was measured in supercritical CO₂, and one is our slope through two measured rates. No barrier of a metal precursor, or on a nitride, was checked. As a rough test of energies, one molecule's ligand exchanges in r²SCAN+rVV10 released this share of a whole cycle's measured heat, which includes the film's condensation: 72% for Al₂O₃. These checks, and any counts of repeated searches, are from calculations in our DFT code, another code. On our DFT code's structures for 81 cases, VASP's barriers and energies differed from that code's by a mean 0.016 eV in r²SCAN+rVV10 (1.4% of their mean size), by 0.009 eV or less in HSE06-D3(BJ) and RPBE (under 1%), and by 0.031 eV in rev-vdW-DF2 (3%). In the 38 quickest of 64 cases that were repeated whole, r²SCAN+rVV10's values differed by a median 0.013 eV (1%). But three of those searches ended with another path or site, and had values up to fourfold, or 1.5 eV, apart. RPBE has no dispersion term, so can put a state that dispersion binds, as it does a large adsorbed molecule, far too high. The methods' agreement is therefore also counted without it. A value “on a cluster” is a hybrid's on the slab, corrected to the named method on a cluster that is cut from it, and so isn't independent of that hybrid's."}], "members": [{"member": "Cl", "note": "Its own record lists a doubt.", "r²SCAN+rVV10": -1.45, "HSE06-D3(BJ)": -1.35, "rev-vdW-DF2": -1.35, "RPBE": -0.69}, {"member": "NEtMe", "note": "Its own record lists a doubt.", "r²SCAN+rVV10": -0.94, "HSE06-D3(BJ)": -0.88, "rev-vdW-DF2": -0.92, "RPBE": -0.3, "ωB97M-V on a cluster": -0.82}, {"member": "NMe₂", "note": "Its own record lists a doubt. It counts from a metastable form of the surface, which other members may not.", "r²SCAN+rVV10": -0.98, "HSE06-D3(BJ)": -0.83, "rev-vdW-DF2": -0.86, "RPBE": 0.01, "ωB97M-V on a cluster": -0.91}], "agreement": {"margin": 0.03, "all methods but RPBE and ωB97M-V on a cluster": {"on_each_member's_sign": {"agree": 3, "disagree": 0}, "on_each_pair's_order": {"agree": 2, "disagree": 1}}, "all methods": {"on_each_member's_sign": {"agree": 2, "disagree": 0, "too_close_to_tell": 1}, "on_each_pair's_order": {"agree": 2, "disagree": 1}}, "HSE06-D3(BJ) against r²SCAN+rVV10": {"on_each_member's_sign": {"agree": 3, "disagree": 0}, "on_each_pair's_order": {"agree": 2, "disagree": 1}, "mean_difference": 0.103, "mean_absolute_difference_as_percent_of_the_mean_size": 9.2, "mean_absolute_difference_in_changes_between_members_as_percent_of_their_mean_size": 17.6}, "rev-vdW-DF2 against r²SCAN+rVV10": {"on_each_member's_sign": {"agree": 3, "disagree": 0}, "on_each_pair's_order": {"agree": 2, "disagree": 1}, "mean_difference": 0.08, "mean_absolute_difference_as_percent_of_the_mean_size": 7.1, "mean_absolute_difference_in_changes_between_members_as_percent_of_their_mean_size": 19.6}, "RPBE against r²SCAN+rVV10": {"on_each_member's_sign": {"agree": 2, "disagree": 0, "too_close_to_tell": 1}, "on_each_pair's_order": {"agree": 2, "disagree": 1}, "mean_difference": 0.797, "mean_absolute_difference_as_percent_of_the_mean_size": 70.9, "mean_absolute_difference_in_changes_between_members_as_percent_of_their_mean_size": 68.6}, "ωB97M-V on a cluster against r²SCAN+rVV10": {"on_each_member's_sign": {"agree": 2, "disagree": 0}, "on_each_pair's_order": {"agree": 1, "disagree": 0}, "mean_difference": 0.095, "mean_absolute_difference_as_percent_of_the_mean_size": 9.9, "mean_absolute_difference_in_changes_between_members_as_percent_of_their_mean_size": 125.0}}}, {"quantity": "the reaction energy, in eV", "methods_and_checks": [{"for": ["Cl"], "about": "Plane-wave PAW DFT on slabs in VASP 6.6.1, with no zero-point terms. A learned potential proposed the structures, r²SCAN+rVV10 converged them, and any other method is a single point on those. This sort of step missed our check against measurements. Against 4 measured apparent activation energies, of silanes with silica's OH and of water with Al–CH₃, with zero-point terms added, r²SCAN+rVV10 was off by 0.27 eV on average (31% of their mean size), and too low in 2. On the same structures the error was 0.26 eV (30%) in HSE06-D3(BJ), 0.28 eV (33%) in rev-vdW-DF2, 0.48 eV (56%) in RPBE. Of 5 differences over 0.3 eV between those cases, r²SCAN+rVV10 had the right sign in 3, and was off by 0.45 eV (55%) on average. One reference was measured in supercritical CO₂, and one is our slope through two measured rates. No barrier of a metal precursor, or on a nitride, was checked. As a rough test of energies, one molecule's ligand exchanges in r²SCAN+rVV10 released this share of a whole cycle's measured heat, which includes the film's condensation: 72% for Al₂O₃. These checks, and any counts of repeated searches, are from calculations in our DFT code, another code. On our DFT code's structures for 81 cases, VASP's barriers and energies differed from that code's by a mean 0.016 eV in r²SCAN+rVV10 (1.4% of their mean size), by 0.009 eV or less in HSE06-D3(BJ) and RPBE (under 1%), and by 0.031 eV in rev-vdW-DF2 (3%). In the 38 quickest of 64 cases that were repeated whole, r²SCAN+rVV10's values differed by a median 0.013 eV (1%). But three of those searches ended with another path or site, and had values up to fourfold, or 1.5 eV, apart. RPBE has no dispersion term, so can put a state that dispersion binds, as it does a large adsorbed molecule, far too high. The methods' agreement is therefore also counted without it."}, {"for": ["NEtMe", "NMe₂"], "about": "Plane-wave PAW DFT on slabs in VASP 6.6.1, with no zero-point terms. A learned potential proposed the structures, r²SCAN+rVV10 converged them, and any other method is a single point on those. This sort of step missed our check against measurements. Against 4 measured apparent activation energies, of silanes with silica's OH and of water with Al–CH₃, with zero-point terms added, r²SCAN+rVV10 was off by 0.27 eV on average (31% of their mean size), and too low in 2. On the same structures the error was 0.26 eV (30%) in HSE06-D3(BJ), 0.28 eV (33%) in rev-vdW-DF2, 0.48 eV (56%) in RPBE. Of 5 differences over 0.3 eV between those cases, r²SCAN+rVV10 had the right sign in 3, and was off by 0.45 eV (55%) on average. One reference was measured in supercritical CO₂, and one is our slope through two measured rates. No barrier of a metal precursor, or on a nitride, was checked. As a rough test of energies, one molecule's ligand exchanges in r²SCAN+rVV10 released this share of a whole cycle's measured heat, which includes the film's condensation: 72% for Al₂O₃. These checks, and any counts of repeated searches, are from calculations in our DFT code, another code. On our DFT code's structures for 81 cases, VASP's barriers and energies differed from that code's by a mean 0.016 eV in r²SCAN+rVV10 (1.4% of their mean size), by 0.009 eV or less in HSE06-D3(BJ) and RPBE (under 1%), and by 0.031 eV in rev-vdW-DF2 (3%). In the 38 quickest of 64 cases that were repeated whole, r²SCAN+rVV10's values differed by a median 0.013 eV (1%). But three of those searches ended with another path or site, and had values up to fourfold, or 1.5 eV, apart. RPBE has no dispersion term, so can put a state that dispersion binds, as it does a large adsorbed molecule, far too high. The methods' agreement is therefore also counted without it. A value “on a cluster” is a hybrid's on the slab, corrected to the named method on a cluster that is cut from it, and so isn't independent of that hybrid's."}], "members": [{"member": "Cl", "note": "Its own record lists a doubt.", "r²SCAN+rVV10": 0.23, "HSE06-D3(BJ)": 0.26, "rev-vdW-DF2": 0.23, "RPBE": 0.43}, {"member": "NEtMe", "note": "Its own record lists a doubt.", "r²SCAN+rVV10": -0.33, "HSE06-D3(BJ)": -0.28, "rev-vdW-DF2": -0.3, "RPBE": -0.61}, {"member": "NMe₂", "note": "Its own record lists a doubt. It counts from a metastable form of the surface, which other members may not.", "r²SCAN+rVV10": -0.45, "HSE06-D3(BJ)": -0.42, "rev-vdW-DF2": -0.42, "RPBE": -0.44}], "agreement": {"margin": 0.03, "all methods but RPBE": {"on_each_member's_sign": {"agree": 3, "disagree": 0}, "on_each_pair's_order": {"agree": 3, "disagree": 0}}, "all methods": {"on_each_member's_sign": {"agree": 3, "disagree": 0}, "on_each_pair's_order": {"agree": 2, "disagree": 1}}, "HSE06-D3(BJ) against r²SCAN+rVV10": {"on_each_member's_sign": {"agree": 3, "disagree": 0}, "on_each_pair's_order": {"agree": 3, "disagree": 0}, "mean_difference": 0.0367, "mean_absolute_difference_as_percent_of_the_mean_size": 10.9, "mean_absolute_difference_in_changes_between_members_as_percent_of_their_mean_size": 2.9}, "rev-vdW-DF2 against r²SCAN+rVV10": {"on_each_member's_sign": {"agree": 3, "disagree": 0}, "on_each_pair's_order": {"agree": 3, "disagree": 0}, "mean_difference": 0.02, "mean_absolute_difference_as_percent_of_the_mean_size": 5.9, "mean_absolute_difference_in_changes_between_members_as_percent_of_their_mean_size": 4.4}, "RPBE against r²SCAN+rVV10": {"on_each_member's_sign": {"agree": 3, "disagree": 0}, "on_each_pair's_order": {"agree": 2, "disagree": 1}, "mean_difference": -0.0233, "mean_absolute_difference_as_percent_of_the_mean_size": 48.5, "mean_absolute_difference_in_changes_between_members_as_percent_of_their_mean_size": 70.6}}}]}